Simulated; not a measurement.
{"formula": "LaCoGa4", "space_group": "Pmma", "property": "electric field gradients and quadrupole couplings", "method": {"name": "r²SCAN", "program": "dft", "known_error": "In our tests on 74 crystals, 83 quadrupole couplings of various elements lay typically 10% from the measured ones, and within 25% four times in five, though small ones can be far off."}, "notes": ["The gradients are for atoms at rest. Vzz is the tensor's principal value of largest size. A coupling is the size of eQVzz/h, for the isotope's tabulated quadrupole moment Q (Stone, IAEA, INDC(NDS)-0833, 2021). A site's number counts its element's sites in the structure's order.", "The remaining notes are on the crystal's structure and ground state.", "r²SCAN puts the magnetic metals Cr, Fe and Co too low in energy beside many of their compounds, so one that has been made can seem unstable, most of all where that element is among its competing phases."], "caution": "Some of these results are doubtful; see the notes after them.", "structure": {"cell": {"a": 7.562, "b": 4.046, "c": 7.009}, "sites": [["La", "2e", 0.25, 0, 0.3846], ["Co", "2e", 0.25, 0, 0.8177], ["Ga", "2a", 0, 0, 0], ["Ga", "2f", 0.25, 0.5, 0.0483], ["Ga", "4j", 0.0711, 0.5, 0.7061]], "relaxed_in": "r²SCAN", "starting_structure": "a calculated one from the Alexandria database"}, "values": {"sites": {"La": {"Vzz_1e21_V_per_m2": 5.46, "asymmetry": 0.71, "isotope": "139La", "quadrupole_coupling_size_MHz": 27.2, "highest_NQR_line_MHz": 5.51}, "Co": {"Vzz_1e21_V_per_m2": -1.6, "asymmetry": 0.12, "isotope": "59Co", "quadrupole_coupling_size_MHz": 16.2, "highest_NQR_line_MHz": 3.47}, "Ga1": {"Vzz_1e21_V_per_m2": -14.4, "asymmetry": 0.04, "Vzz_axis": "towards a neighbouring Co", "isotope": "69Ga", "quadrupole_coupling_size_MHz": 59.7, "highest_NQR_line_MHz": 29.9}, "Ga2": {"Vzz_1e21_V_per_m2": 5.39, "asymmetry": 0.13, "Vzz_axis": "along a", "isotope": "69Ga", "quadrupole_coupling_size_MHz": 22.3, "highest_NQR_line_MHz": 11.2}, "Ga3": {"Vzz_1e21_V_per_m2": 6.58, "asymmetry": 0.85, "Vzz_axis": "at 81° to its shortest bond (to Co)", "isotope": "69Ga", "quadrupole_coupling_size_MHz": 27.2, "highest_NQR_line_MHz": 15.2}}}, "ground_state": {"method": "r²SCAN", "program": "dft", "energy_above_hull_meV_per_atom": 42, "magnetic_order": "none"}, "notes_on_the_results": {"notes": ["By Löwdin's projections, Ga1's p orbital along the axis of Vzz holds 0.83 electrons, and the two across it 0.63 each on average; Ga2's p orbital along the axis of Vzz holds 0.63 electrons, and the two across it 0.75 each on average; Ga3's p orbital along the axis of Vzz holds 0.65 electrons, and the two across it 0.77 each on average. These counts move charge from anions to cations, so they compare only between sites with like neighbours, and to about 0.03 electron. In our tests such counts followed large changes of a gradient, but not always those of about 10%.", "At La and Co, a coarser mesh of k-points may change the gradient by up to a quarter, or by 0.04 × 10²¹ V/m² where it is small.", "Where the asymmetry is near 1, Vzz's sign and axis say little."]}, "run_times": {"this_property": ["r²SCAN single point with electric field gradients, 2 runs (12 atoms): 7 s (450 k-points) and 31 s (896 k-points) on 16 vCPUs.", "r²SCAN single point (12 atoms, 450 k-points): 30 s on 16 vCPUs (Intel Xeon).", "Together these used 18 vCPU-minutes."]}}